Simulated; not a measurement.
{"material": "amorphous SiO₂/largely crystalline HfO₂ with an oxide layer of 75% Po and 25% Dy", "family": "dipole layers between amorphous silica and largely crystalline hafnia", "design": {"dopant": "Dy", "codopant": "Po", "share": 75}, "added_cations_1e14_per_cm2": {"Dy": 1.81, "Po": 5.44}, "method": "Learned potentials made this structure. NEP89 quenched the two films, and PET-MAD relaxed them, and then, with every mass set to 25 u, melted the middle of the stack at 5000 K, held it at 3200 K for 4.5 ps, cooled it to 1400 K in 9 ps and then to 100 K, and relaxed it. r²SCAN in our DFT code at 500 eV (PAW, Γ point, dipole correction) then relaxed it for up to 12 steps, towards 0.12 eV/Å. Atoms tagged 0 stayed where the potentials put them, and those tagged 2 moved as one body. The undoped stacks' and crystalline oxides' values were calculated beforehand in our DFT code, with the same PAW files. A threshold shift is the vacuum step of a blank, which is the same stack with a layer of HfO₂, less this stack's. The learned potential is poor for open 4f shells, so it melted Y in place of Dy, and only the DFT relaxation tells the two apart. There Dy is trivalent, with its 4f electrons held in the core, so their levels are left out of the gap.", "check_against_measurements": "This method missed its check: for six elements, differences between mean shifts were 0.32 V off, where 0.25 was allowed and predicting no change gives 0.44. That supports a large change's direction, and not its size. The other quantities are unchecked. Measured with Dy alone, in other stacks: about −0.25 V from a 1 nm cap, of which an unknown share reached the interface (Van Elshocht et al., Journal of Vacuum Science and Technology B 27, 209, 2009). No measured shift was compared for Po.", "limits": "There is no silicon channel, gate metal or fixed charge, and the layer was put at the interface by hand. The potentials have no explicit long-range electrostatics. PET-MAD's energies favour large dipoles more than r²SCAN's do, so it probably exaggerates differences between layers. The slab's free faces can set its gap. The melt's height is fixed by an assumed volume for each oxide, which the added thickness mostly repeats.", "note": "This is one small glass. Its step scatters from glass to glass by 0.6 to 1.2 V, depending on the layer, so only the mean of many is a prediction. A state's shares are as our DFT code divides it among the atoms, and another division would give other shares.", "caution": "Some of these results are doubtful; see the notes after them.", "zero_of_the_shifts": "The blank only adds HfO₂ to HfO₂, which should shift nothing, yet its vacuum step lies 0.26 ± 0.05 V from that of the stack with no layer, for an unknown cause. So the zero of these shifts is unsure by about that much, and those from the blank were mostly more negative than the measured ones.", "threshold_shift_of_all_cells_V": {"mean": -0.756, "standard_error": 0.068, "cells": 127, "mean_from_the_stack_with_no_layer": -0.495}, "r2SCAN": {"vacuum_step_hafnia_less_silica_eV": -0.389, "slab_gap_eV": 2.72, "highest_filled_state_shares": {"O": 0.95, "Si": 0.0, "Hf": 0.04, "Po": 0.0, "Dy": 0.0}, "lowest_empty_state_shares": {"O": 0.44, "Si": 0.02, "Hf": 0.01, "Po": 0.52, "Dy": 0.01}, "threshold_shift_V": -0.385, "largest_force_left_eV_per_angstrom": 0.508, "dopants": {"Dy": {"effective_coordination_number": 5.77, "oxygen_bond_angstrom": 2.271, "share_of_its_oxygens_on_Si": 0.21, "share_of_its_oxygens_on_Hf": 0.57}, "Po": {"effective_coordination_number": 3.27, "oxygen_bond_angstrom": 2.061, "share_of_its_oxygens_on_Si": 0.5, "share_of_its_oxygens_on_Hf": 0.3}}, "Si_O_Si_bridges": 40, "oxygens_on_one_Si": 17, "O_O_bonds": 0}, "structure_from_the_learned_potentials": {"cell_angstrom": [10.5, 10.5, 30.0], "elements": "O O O O O O Si O O O O Si O Si O O O O O O Si Si O O O Si O O Si Si O O Si O O O Si Si O O O Si O Si O Si O O O O O Si Si Si O O Si Si O Si O Si O Si O O O Si O O O Si O O O Hf O O O Hf Hf Hf O O O Hf Hf O O O O O O O O O O O Hf O O Hf O Hf O Hf O O Hf Hf O O Hf O O Hf Hf Hf O O O O O Hf Hf Hf O O O O O O Hf O O O Hf Hf O O Hf Hf O O O O O O O O O O O Po O Po O Dy O O Po Po Po O Po Dy O", "tags": "10001101011011010100010001101011110100110100101110011000110110110010001012112222121121221212222111111221211221212112211222212111121221121112221211111111111111111111111", "positions_angstrom": [[2.365, 1.716, 14.89], [0.661, 9.747, 8.414], [6.392, 0.08, 6.149], [7.056, 6.276, 8.039], [0.43, 3.931, 15.405], [6.582, 4.349, 9.85], [3.548, 4.322, 8.661], [10.431, 5.115, 13.004], [1.014, 5.761, 5.791], [4.665, 6.664, 11.846], [8.421, 4.115, 14.577], [2.032, 4.522, 6.09], [6.911, 7.927, 10.967], [6.502, 9.347, 10.215], [0.21, 8.219, 6.296], [8.638, 2.083, 9.694], [8.786, 9.761, 7.139], [3.599, 5.369, 9.867], [6.623, 9.384, 8.563], [3.448, 2.837, 9.308], [7.683, 5.137, 8.97], [9.924, 4.838, 14.572], [4.848, 4.446, 7.691], [6.923, 8.059, 6.214], [3.56, 4.6, 5.438], [10.242, 6.352, 9.824], [4.857, 4.033, 11.799], [0.083, 6.417, 8.202], [1.551, 10.172, 9.67], [8.781, 2.547, 8.163], [1.21, 8.193, 13.452], [2.502, 5.097, 12.277], [0.587, 5.314, 19.422], [5.816, 6.543, 19.007], [0.452, 0.403, 6.036], [7.703, 5.66, 16.97], [10.4, 6.648, 6.592], [6.131, 1.59, 6.716], [0.656, 5.135, 10.433], [9.372, 1.313, 12.091], [1.228, 3.154, 5.641], [1.012, 4.575, 11.898], [7.602, 1.926, 7.276], [0.953, 1.858, 6.602], [2.123, 9.206, 10.866], [5.069, 4.354, 6.085], [10.379, 7.655, 10.758], [4.974, 9.514, 10.682], [7.143, 2.674, 11.784], [2.431, 1.623, 7.211], [10.278, 2.245, 7.656], [0.488, 1.441, 11.819], [8.094, 1.518, 11.1], [3.51, 1.493, 8.404], [5.62, 2.829, 5.764], [5.017, 1.381, 7.87], [6.237, 6.985, 12.15], [6.441, 4.098, 11.443], [8.871, 6.285, 6.106], [5.732, 2.652, 17.265], [0.781, 0.946, 10.295], [7.275, 6.494, 6.447], [8.711, 5.823, 9.988], [3.87, 5.306, 11.463], [2.263, 4.556, 7.702], [8.531, 4.134, 8.031], [7.368, 0.096, 10.832], [10.399, 9.663, 6.968], [6.222, 5.468, 5.692], [3.064, 0.186, 9.213], [9.589, 9.61, 14.385], [7.186, 9.444, 7.028], [9.543, 4.572, 19.099], [4.094, 10.273, 24.55], [0.64, 9.245, 20.541], [9.292, 8.212, 20.367], [9.33, 2.626, 22.548], [7.59, 7.833, 24.504], [7.596, 10.275, 24.552], [5.841, 3.874, 24.132], [5.944, 2.727, 20.498], [7.593, 1.215, 23.027], [7.649, 1.6, 21.027], [7.585, 9.341, 20.316], [4.092, 2.58, 24.499], [0.536, 0.313, 19.071], [4.096, 6.46, 23.026], [9.343, 0.096, 22.738], [7.802, 9.682, 16.63], [4.09, 5.023, 24.558], [9.555, 9.447, 18.58], [2.336, 2.62, 22.547], [0.596, 5.02, 24.562], [9.338, 7.874, 22.547], [5.845, 0.097, 22.735], [7.511, 4.028, 20.491], [6.005, 1.247, 19.2], [4.278, 7.25, 15.943], [4.126, 0.351, 19.055], [7.586, 6.758, 20.92], [0.621, 6.59, 20.637], [5.846, 9.125, 24.124], [5.839, 2.623, 22.544], [4.132, 5.43, 19.337], [7.591, 5.024, 24.562], [9.299, 2.86, 20.439], [4.172, 3.936, 20.651], [0.586, 2.578, 24.503], [9.34, 3.874, 24.137], [5.862, 8.163, 20.299], [5.845, 5.344, 22.742], [4.034, 1.437, 20.83], [7.593, 6.463, 23.032], [4.068, 6.667, 20.945], [3.737, 9.315, 13.541], [2.347, 9.122, 24.125], [0.597, 6.457, 23.03], [7.592, 0.048, 18.532], [5.676, 3.612, 15.89], [2.352, 7.869, 22.54], [7.586, 2.581, 24.505], [4.1, 7.83, 24.498], [9.344, 5.348, 22.75], [2.404, 8.174, 20.389], [4.093, 1.211, 23.024], [2.309, 2.918, 20.472], [5.783, 3.838, 18.495], [1.079, 8.433, 16.257], [2.189, 4.587, 19.104], [0.602, 7.828, 24.496], [4.324, 1.848, 17.402], [2.345, 5.342, 22.74], [9.344, 9.126, 24.13], [9.251, 1.456, 18.952], [0.59, 4.015, 20.724], [0.594, 10.269, 24.555], [7.621, 5.511, 19.101], [2.786, 8.113, 17.082], [0.6, 6.295, 18.063], [2.341, 0.094, 22.736], [0.592, 1.21, 23.029], [2.342, 3.873, 24.132], [2.244, 1.619, 18.923], [5.846, 7.872, 22.54], [3.495, 9.756, 16.13], [6.41, 7.598, 13.63], [5.671, 9.409, 18.582], [6.966, 5.469, 12.208], [0.691, 0.878, 16.862], [0.563, 1.473, 20.855], [1.36, 0.5, 12.773], [8.708, 7.138, 18.815], [2.396, 9.536, 18.657], [3.529, 10.407, 11.838], [0.955, 2.975, 11.917], [5.176, 8.948, 15.067], [4.106, 9.264, 20.585], [1.483, 10.113, 14.841], [3.056, 7.067, 18.775], [7.058, 1.692, 17.029], [8.175, 0.574, 15.178], [1.827, 2.58, 16.531], [6.792, 5.205, 15.264], [6.558, 0.169, 14.128], [9.886, 7.852, 13.033], [9.728, 7.53, 16.958], [9.637, 6.416, 14.96]]}, "structure_after_r2SCAN": {"cell_angstrom": [10.5, 10.5, 30.0], "elements": "O O O O O O Si O O O O Si O Si O O O O O O Si Si O O O Si O O Si Si O O Si O O O Si Si O O O Si O Si O Si O O O O O Si Si Si O O Si Si O Si O Si O Si O O O Si O O O Si O O O Hf O O O Hf Hf Hf O O O Hf Hf O O O O O O O O O O O Hf O O Hf O Hf O Hf O O Hf Hf O O Hf O O Hf Hf Hf O O O O O Hf Hf Hf O O O O O O Hf O O O Hf Hf O O Hf Hf O O O O O O O O O O O Po O Po O Dy O O Po Po Po O Po Dy O", "tags": "10001101011011010100010001101011110100110100101110011000110110110010001012112222121121221212222111111221211221212112211222212111121221121112221211111111111111111111111", "positions_angstrom": [[2.599, 1.635, 14.666], [0.661, 9.747, 8.414], [6.392, 0.08, 6.149], [7.056, 6.276, 8.039], [0.709, 3.987, 15.278], [6.58, 4.326, 9.823], [3.548, 4.322, 8.661], [10.452, 5.066, 12.911], [1.014, 5.761, 5.791], [4.69, 6.645, 11.831], [8.633, 3.975, 14.595], [2.032, 4.522, 6.09], [6.908, 7.925, 10.991], [6.513, 9.34, 10.218], [0.21, 8.219, 6.296], [8.637, 2.086, 9.687], [8.786, 9.761, 7.139], [3.612, 5.386, 9.848], [6.623, 9.384, 8.563], [3.448, 2.837, 9.308], [7.683, 5.137, 8.97], [10.081, 4.8, 14.516], [4.848, 4.446, 7.691], [6.923, 8.059, 6.214], [3.56, 4.6, 5.438], [10.261, 6.304, 9.808], [4.849, 4.013, 11.767], [0.083, 6.417, 8.202], [1.564, 10.156, 9.66], [8.781, 2.547, 8.163], [1.216, 8.157, 13.419], [2.505, 5.095, 12.232], [0.766, 5.416, 19.105], [5.961, 6.548, 18.749], [0.452, 0.403, 6.036], [7.724, 5.78, 16.756], [10.4, 6.648, 6.592], [6.131, 1.59, 6.716], [0.658, 5.051, 10.363], [9.383, 1.346, 12.069], [1.228, 3.154, 5.641], [1.041, 4.526, 11.835], [7.602, 1.926, 7.276], [0.953, 1.858, 6.602], [2.146, 9.169, 10.838], [5.069, 4.354, 6.085], [10.437, 7.603, 10.729], [4.997, 9.58, 10.674], [7.122, 2.636, 11.768], [2.431, 1.623, 7.211], [10.278, 2.245, 7.656], [0.495, 1.421, 11.778], [8.102, 1.506, 11.082], [3.51, 1.493, 8.404], [5.62, 2.829, 5.764], [5.017, 1.381, 7.87], [6.26, 6.947, 12.16], [6.428, 4.061, 11.409], [8.871, 6.285, 6.106], [5.825, 2.564, 17.056], [0.769, 0.928, 10.258], [7.275, 6.494, 6.447], [8.712, 5.817, 9.99], [3.882, 5.304, 11.443], [2.263, 4.556, 7.702], [8.531, 4.134, 8.031], [7.419, 0.067, 10.827], [10.399, 9.663, 6.968], [6.222, 5.468, 5.692], [3.064, 0.186, 9.213], [9.409, 9.492, 14.136], [7.186, 9.444, 7.028], [9.754, 4.673, 18.766], [4.224, 10.306, 24.301], [0.718, 9.306, 20.39], [9.397, 8.292, 20.181], [9.461, 2.659, 22.3], [7.721, 7.866, 24.256], [7.727, 10.308, 24.304], [5.972, 3.907, 23.884], [6.066, 2.749, 20.246], [7.723, 1.248, 22.779], [7.776, 1.603, 20.725], [7.64, 9.356, 20.12], [4.222, 2.613, 24.251], [0.659, 0.355, 18.847], [4.227, 6.493, 22.778], [9.474, 0.129, 22.49], [7.956, 9.622, 16.51], [4.221, 5.056, 24.309], [9.596, 9.55, 18.468], [2.467, 2.653, 22.299], [0.727, 5.052, 24.314], [9.469, 7.907, 22.298], [5.976, 0.13, 22.487], [7.67, 4.043, 20.187], [6.051, 1.28, 18.933], [3.87, 7.028, 15.771], [4.204, 0.305, 18.834], [7.7, 6.786, 20.666], [0.799, 6.648, 20.34], [5.976, 9.158, 23.876], [5.97, 2.656, 22.296], [4.272, 5.469, 19.095], [7.722, 5.057, 24.313], [9.466, 2.929, 20.176], [4.286, 3.981, 20.403], [0.717, 2.61, 24.254], [9.471, 3.907, 23.888], [5.932, 8.162, 20.066], [5.975, 5.377, 22.494], [4.163, 1.474, 20.584], [7.724, 6.496, 22.784], [4.266, 6.705, 20.716], [3.694, 9.138, 13.475], [2.478, 9.155, 23.876], [0.728, 6.49, 22.781], [7.72, 0.12, 18.403], [5.84, 3.506, 15.664], [2.483, 7.902, 22.292], [7.716, 2.614, 24.256], [4.231, 7.863, 24.249], [9.475, 5.38, 22.501], [2.469, 8.224, 20.2], [4.224, 1.244, 22.776], [2.439, 2.963, 20.228], [5.847, 3.782, 18.238], [0.78, 8.669, 16.18], [2.318, 4.635, 18.782], [0.732, 7.861, 24.248], [4.41, 1.754, 17.084], [2.475, 5.375, 22.491], [9.475, 9.159, 23.881], [9.393, 1.565, 18.682], [0.74, 4.075, 20.451], [0.725, 10.302, 24.307], [7.795, 5.581, 18.882], [2.373, 7.823, 16.972], [0.863, 6.511, 17.729], [2.472, 0.127, 22.488], [0.723, 1.242, 22.781], [2.473, 3.906, 23.884], [2.395, 1.644, 18.691], [5.976, 7.905, 22.292], [3.334, 9.558, 16.055], [6.433, 7.461, 13.667], [5.767, 9.412, 18.332], [6.985, 5.416, 12.171], [0.854, 0.971, 16.657], [0.696, 1.528, 20.6], [1.339, 0.441, 12.703], [8.952, 7.153, 18.629], [2.368, 9.5, 18.472], [3.495, 10.295, 11.866], [1.033, 2.927, 11.881], [4.943, 8.689, 15.151], [4.202, 9.31, 20.352], [1.508, 10.129, 14.773], [3.212, 7.121, 18.638], [7.158, 1.597, 16.811], [8.02, 0.45, 14.966], [2.116, 2.543, 16.302], [6.97, 5.067, 15.064], [6.299, -0.018, 14.184], [9.921, 7.773, 12.935], [9.488, 7.731, 16.674], [9.665, 6.369, 14.855]]}, "notes_on_the_results": {"known_limit": "Where our DFT code holds a lanthanide's 4f shell in the core, it uses pslibrary's PAW files with an added f projector. That projector was set by agreement with VASP, so a repeat in VASP isn't wholly independent. "}, "run_times": ["melt and quench of 2 cells with the learned potential PET-MAD, 64 runs (167 atoms): 2,096 to 4,806 s each on 4 vCPUs (AMD EPYC, Intel Xeon).", "r²SCAN relaxation in our DFT code, 128 runs (167 atoms): 538 to 2,374 s each on 16 vCPUs (AMD EPYC, Intel Xeon).", "HSE06 single point in our DFT code, 4 runs (167 atoms): 766 to 1,958 s each on 16 vCPUs (AMD EPYC, Intel Xeon)."]}